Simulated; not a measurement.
{"formula": "Y2WO6", "space_group": "P2_12_12_1", "property": "relaxed structure and formation energy", "method": {"name": "r²SCAN", "program": "dft", "known_error": "On oxides and halides in our tests, it missed measured formation enthalpies by 0.07 eV per atom and volumes by 1% on average. Its competing phases and elements may have used any of our builds. Put on one zero, their energies agreed within 0.13 meV per atom in nine of ten, but about one magnetic run in fifty ended in another state."}, "notes": ["The values with spin–orbit coupling rest on a further run, with no atom moved. All the others leave it out.", "The hull is built from a list of measured and predicted phases of these elements, in the same method. Most of those were relaxed by a learned potential and then loosely by DFT, which in a few left the potential's cell as it was.", "In our tests the cohesive energies of 22 transition metals missed by 0.4 eV per atom on average, and a compound carries its elements' errors in proportion.", "A label such as Y1 counts that element's sites, in the structure's order.", "The formation energy is relative to hcp Y (ferromagnetic in r²SCAN, unlike the real metal; the moments lower that metal by about 40 meV per Y atom), bcc W and O₂ molecules.", "A real form can lie above another if it is made at high pressure or temperature. DFT can also misrank two forms, as r²SCAN puts rutile above anatase, and hcp Co above bcc.", "In a wide-gap oxide of Ti, V, Nb, Ta, Mo or W, the gap in r²SCAN is typically 0 to 15% below the measured edge of absorption, by our tests."], "structure": {"cell": {"a": 5.231, "b": 8.58, "c": 20.807}, "sites": [["Y", "4a", 0.0083, 0.2478, 0.3006], ["Y", "4a", 0.0397, 0.7447, 0.932], ["Y", "4a", 0.0426, 0.0859, 0.0652], ["Y", "4a", 0.0886, 0.1041, 0.8347], ["W", "4a", 0.0142, 0.4773, 0.811], ["W", "4a", 0.0674, 0.4812, 0.0569], ["O", "4a", 0.1228, 0.8266, 0.6331], ["O", "4a", 0.1025, 0.8171, 0.4014], ["O", "4a", 0.179, 0.6218, 0.753], ["O", "4a", 0.1786, 0.1092, 0.3804], ["O", "4a", 0.1851, 0.0456, 0.502], ["O", "4a", 0.2074, 0.4517, 0.6212], ["O", "4a", 0.2139, 0.3793, 0.5025], ["O", "4a", 0.2081, 0.1263, 0.6407], ["O", "4a", 0.2262, 0.3181, 0.7784], ["O", "4a", 0.2407, 0.3249, 0.016], ["O", "4a", 0.2279, 0.4455, 0.3711], ["O", "4a", 0.2456, 0.0283, 0.2503]], "relaxed_in": "r²SCAN", "before_relaxation": {"source": "a measured one from the Crystallography Open Database", "space_group": "P2_12_12_1", "cell": {"a": 5.233, "b": 8.591, "c": 20.84}, "sites": [["Y", "4a", 0.0069, 0.2457, 0.3006], ["Y", "4a", 0.038, 0.7444, 0.932], ["Y", "4a", 0.0419, 0.0839, 0.0657], ["Y", "4a", 0.0877, 0.1047, 0.8353], ["W", "4a", 0.0143, 0.4778, 0.8109], ["W", "4a", 0.0642, 0.4811, 0.0573], ["O", "4a", 0.1106, 0.8384, 0.6313], ["O", "4a", 0.1142, 0.8364, 0.3995], ["O", "4a", 0.1694, 0.6288, 0.7534], ["O", "4a", 0.179, 0.0954, 0.3821], ["O", "4a", 0.1932, 0.0598, 0.5018], ["O", "4a", 0.2103, 0.4623, 0.6187], ["O", "4a", 0.2138, 0.3812, 0.5003], ["O", "4a", 0.2181, 0.1235, 0.6376], ["O", "4a", 0.2255, 0.3129, 0.7803], ["O", "4a", 0.242, 0.3356, 0.0176], ["O", "4a", 0.2454, 0.4555, 0.375], ["O", "4a", 0.2475, 0.0338, 0.2507]]}}, "values": {"formation_energy_eV_per_atom": -3.296, "energy_above_hull_meV_per_atom": 25, "cohesive_energy_eV_per_atom": 6.99, "band_gap_eV": 3.74, "gap_is_direct": false, "least_direct_gap_eV": 3.77, "density_g_per_cm3": 6.51, "volume_Å3_per_atom": 12.97, "magnetic_order": "none", "formation_energy_with_spin_orbit_eV_per_atom": -3.29, "band_gap_with_spin_orbit_eV": 3.68, "least_direct_gap_with_spin_orbit_eV": 3.71, "dimensions_of_bonding": 3, "is_polar": false, "nearest_neighbours_Å": {"W–O": 1.83, "Y–O": 2.21}, "neighbours": {"Y1": "8 O (6 at 2.21 to 2.52 and 2 at 2.84 to 2.95 Å)", "Y2": "8 O at 2.21 to 2.73 Å", "Y3": "8 O at 2.23 to 2.74 Å", "Y4": "7 O at 2.23 to 2.40 Å", "W1 and W2": "6 O at 1.83 to 2.14 Å", "O1, O2, O3 and O9": "1 W at 1.88 to 1.93 Å and 2 Y at 2.21 to 2.37 Å", "O4 and O11": "1 W at 1.95 to 2.14 Å and 3 Y at 2.21 to 2.52 Å", "O5": "1 W at 1.88 Å and 3 Y (1 at 2.24, 1 at 2.49 and 1 at 2.73 Å)", "O6, O7, O8 and O12": "1 W at 1.87 to 2.01 Å and 3 Y (2 at 2.22 to 2.49 and 1 at 2.63 to 2.95 Å)", "O10": "1 W at 1.83 Å and 2 Y at 2.44 and 2.51 Å"}, "shortest_distances_of_other_pairs_Å": {"Y–W": 3.26, "Y–Y": 3.61}, "lowest_mixture_of_other_formulas": [{"formula": "Y10W2O21", "space_group": "Pbcn", "share_of_atoms": 0.564, "formation_energy_eV_per_atom": -3.58, "structure_is_from": "the Materials Project"}, {"formula": "Y2W3O12", "space_group": "C2/c", "share_of_atoms": 0.436, "formation_energy_eV_per_atom": -2.866, "structure_is_by_analogy": true}], "energy_above_that_mixture_meV_per_atom": -27}, "measured": ["Measured at an unlisted temperature: a = 5.233 Å, b = 8.591 Å and c = 20.840 Å (Beaury et al., Acta Crystallographica B 37, 1166, 1981; COD 2106838). The relaxed volume is 0.3% smaller. In the measured cell, the relaxed fractional coordinates put every atom within 0.19 Å of its measured place.", "Measured on Y2WO6 (P21/m): density 6630 kg/m³, or 6.63 g/cm³.", "Measured on Y2WO6 (P21/m): density 6630 kg/m³.", "Measured on Y2WO6 (P2/c): formation enthalpy -2929 kJ/mol.", "Measured: volume 13.01 Å³/atom (diffraction)."], "notes_on_the_results": {"notes": ["DFT reaches this structure both by itself and after a learned potential has taken the relaxation's first steps. No distortion of lower symmetry was looked for, except any that an order of spins or orbitals brings, so the crystal may be unstable against one.", "Through its 7 to 8 O, each Y shares edges with 3 to 8 Y and 3 to 4 W, and corners with 0 to 4 Y and 0 to 2 W. Through its 6 O, W1 shares edges with 6 Y, and corners with 3 Y. Through its 6 O, W2 shares edges with 7 Y, and corners with 2 Y.", "The crystal lies 25 meV per atom above another structure of this formula, one from the Materials Project in space group P2/c. That structure has a formation energy of −3.321 eV per atom and 12.4 Å³ per atom, and is listed with 36 atoms in its primitive cell. On its own mesh of k-points, that structure's gap is 3.8 eV in r²SCAN. The Materials Project or the COD lists a sample in that space group.", "The relaxed crystal is itself among the listed phases, one from the Materials Project, and the Materials Project or the COD lists a sample in its space group.", "No moments survive from a start with parallel spins.", "The band gap is indirect, from the zone-boundary point k = (0, 0.5, 0.5) to Γ. The least direct gap lies at a point near k = (0.05, 0, 0). Here k is in the reciprocal axes of the conventional cell."]}, "run_times": {"relaxation_and_ground_state": ["The learned potential PET-MAD, first guess at the structure, which DFT may not use (72 atoms): 18 s on 4 vCPUs (Intel Xeon).", "r²SCAN single point, 3 runs (72 atoms): from 43 s (12 k-points, spin-polarised) to 56 s (48 k-points) on 16 vCPUs (AMD EPYC), summing to 2.4 min.", "r²SCAN single point (72 atoms, 8 k-points): 39 s on 4 vCPUs (AMD EPYC).", "r²SCAN relaxation, 2 runs (72 atoms): 30 s (8 k-points, 6 steps) and 47 s (12 k-points, 7 steps) on 16 vCPUs (AMD EPYC).", "r²SCAN single point with band energies, 3 runs (72 atoms, 12 k-points): from 32 s (bands at 8 k-points) to 76 s (bands at 44 k-points) on 16 vCPUs (AMD EPYC), summing to 2.6 min.", "r²SCAN+SOC single point with band energies (72 atoms, 8 k-points, bands at 16 k-points): 2.6 min on 16 vCPUs (AMD EPYC).", "Together these used 2.5 vCPU-hours."]}}